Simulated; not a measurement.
{"formula": "La4FeRu3As4O4", "space_group": "P-4m2", "property": "electric field gradients and quadrupole couplings", "method": {"name": "r²SCAN", "program": "dft", "known_error": "In our tests on 74 crystals, none a known magnet or with a U, 83 quadrupole couplings lay typically 10% from the measured ones, but small ones can be far off, and in four salts with nearly degenerate d orbitals Fe's Mössbauer splittings were mostly 1.6 to 3 times too large."}, "notes": ["The gradients are for atoms at rest. Vzz is the tensor's principal value of largest size. A coupling is the size of eQVzz/h, for the isotope's tabulated quadrupole moment Q (Stone, IAEA, INDC(NDS)-0833, 2021). A site's number counts its element's sites in the structure's order.", "The gradients are those of the magnetic state, whose order, uneven filling of the orbitals or slight distortion can give a site a gradient or an asymmetry that the structure's symmetry forbids. Where it makes a site's atoms differ, the largest is given. An NQR line leaves out the hyperfine field of that order, which would split it.", "The remaining notes are on the crystal's structure and ground state.", "r²SCAN can give a metal moments that are too large, or that the real one lacks, and can choose the wrong order."], "values": {"sites": {"La1": {"Vzz_1e21_V_per_m2": 5.16, "asymmetry": 0.19, "isotope": "139La", "quadrupole_coupling_size_MHz": 25.7, "highest_NQR_line_MHz": 5.49}, "La2": {"Vzz_1e21_V_per_m2": 1.99, "asymmetry": 0.45, "isotope": "139La", "quadrupole_coupling_size_MHz": 9.91, "highest_NQR_line_MHz": 2.08}, "Fe": {"Vzz_1e21_V_per_m2": 1.54, "asymmetry": 0.0}, "Ru1": {"Vzz_1e21_V_per_m2": 2.07, "asymmetry": 0.0, "isotope": "101Ru", "quadrupole_coupling_size_MHz": 23.0, "highest_NQR_line_MHz": 6.91}, "Ru2": {"Vzz_1e21_V_per_m2": 4.93, "asymmetry": 0.0, "isotope": "101Ru", "quadrupole_coupling_size_MHz": 54.9, "highest_NQR_line_MHz": 16.5}, "Ru3": {"Vzz_1e21_V_per_m2": 4.89, "asymmetry": 0.0, "isotope": "101Ru", "quadrupole_coupling_size_MHz": 54.4, "highest_NQR_line_MHz": 16.3}, "As1": {"Vzz_1e21_V_per_m2": -5.28, "asymmetry": 0.0, "Vzz_axis": "along c", "isotope": "75As", "quadrupole_coupling_size_MHz": 39.7, "highest_NQR_line_MHz": 19.9}, "As2": {"Vzz_1e21_V_per_m2": 1.54, "asymmetry": 0.05, "Vzz_axis": "at right angles to c", "isotope": "75As", "quadrupole_coupling_size_MHz": 11.6, "highest_NQR_line_MHz": 5.8}, "O1": {"Vzz_1e21_V_per_m2": 0.61, "asymmetry": 0.06, "isotope": "17O", "quadrupole_coupling_size_MHz": 0.375, "highest_NQR_line_MHz": 0.112}, "O2": {"Vzz_1e21_V_per_m2": 0.74, "asymmetry": 0.24, "isotope": "17O", "quadrupole_coupling_size_MHz": 0.456, "highest_NQR_line_MHz": 0.135}}}, "structure": {"cell": {"a": 4.103, "c": 17.284}, "sites": [["La", "2g", 0, 0.5, 0.182], ["La", "2g", 0, 0.5, 0.6782], ["Fe", "1a", 0, 0, 0], ["Ru", "1b", 0.5, 0.5, 0], ["Ru", "1c", 0.5, 0.5, 0.5], ["Ru", "1d", 0, 0, 0.5], ["As", "2g", 0, 0.5, 0.4258], ["As", "2g", 0, 0.5, 0.9247], ["O", "2e", 0, 0, 0.2514], ["O", "2f", 0.5, 0.5, 0.2506]], "relaxed_in": "r²SCAN", "starting_structure": "a calculated one from the Alexandria database"}, "ground_state": {"method": "r²SCAN", "program": "dft", "energy_above_hull_meV_per_atom": 20, "magnetic_order": "antiferromagnetic"}, "notes_on_the_results": {"notes": ["By Löwdin's projections, As1's p orbital along the axis of Vzz holds 1.24 electrons, and the two across it 1.16 each on average; As2's p orbital along the axis of Vzz holds 1.22 electrons, and the two across it 1.29 each on average. These counts move charge from anions to cations, so they compare only between sites with like neighbours, and to about 0.03 electron. In our tests an imbalance of under 0.2 electron followed the gradient poorly.", "At La1, La2, Fe, Ru1, Ru2, Ru3, O1 and O2, a coarser mesh of k-points may change the gradient by up to a quarter, or by 0.04 × 10²¹ V/m² where it is small."]}, "run_times": {"this_property": ["r²SCAN single point with electric field gradients, with its SCF unconverged (32 atoms, 243 k-points, spin-polarised): 7.8 min on 16 vCPUs (AMD EPYC).", "r²SCAN single point with electric field gradients, 2 runs (32 atoms, spin-polarised): 3.0 min (100 k-points) and 3.4 min (243 k-points) on 16 vCPUs.", "r²SCAN single point (32 atoms, 144 k-points, spin-polarised): 6.5 min on 16 vCPUs (Intel Xeon).", "Together these used 5.5 vCPU-hours."]}}